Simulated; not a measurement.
{"material": "amorphous SiO₂/largely crystalline HfO₂ with an oxide layer of 50% Ba and 50% Po", "family": "dipole layers between amorphous silica and largely crystalline hafnia", "design": {"dopant": "Ba", "codopant": "Po", "share": 50}, "added_cations_1e14_per_cm2": {"Ba": 3.63, "Po": 3.63}, "method": "Learned potentials made this structure. NEP89 quenched the two films, and PET-MAD relaxed them, and then, with every mass set to 25 u, melted the middle of the stack at 5000 K, held it at 3200 K for 4.5 ps, cooled it to 1400 K in 9 ps and then to 100 K, and relaxed it. r²SCAN at 500 eV (PAW, Γ point, dipole correction) then relaxed it for up to 12 steps, towards 0.12 eV/Å. Atoms tagged 0 stayed where the potentials put them, and those tagged 2 moved as one body. The undoped stacks' and crystalline oxides' values were calculated beforehand in the DFT code, with the same PAW files. A threshold shift is the vacuum step of a blank, which is the same stack with a layer of HfO₂, less this stack's.", "check_against_measurements": "This method missed its check: for six elements, differences between mean shifts were 0.32 V off, where 0.25 was allowed and predicting no change gives 0.44. That supports a large change's direction, and not its size. The other quantities are unchecked. No measured shift was compared for Ba. No measured shift was compared for Po.", "limits": "There is no silicon channel, gate metal or fixed charge, and the layer was put at the interface by hand. The potentials have no explicit long-range electrostatics. PET-MAD's energies favour large dipoles more than r²SCAN's do, so it probably exaggerates differences between layers. The slab's free faces can set its gap. The melt's height is fixed by an assumed volume for each oxide, which the added thickness mostly repeats.", "note": "This is one small glass. Its step scatters from glass to glass by 0.6 to 1.2 V, depending on the layer, so only the mean of many is a prediction. A state's shares are as the DFT code divides it among the atoms, and another division would give other shares.", "zero_of_the_shifts": "The blank only adds HfO₂ to HfO₂, which should shift nothing, yet its vacuum step lies 0.26 ± 0.05 V from that of the stack with no layer, for an unknown cause. So the zero of these shifts is unsure by about that much, and those from the blank were mostly more negative than the measured ones.", "threshold_shift_of_all_cells_V": {"mean": -1.152, "standard_error": 0.073, "cells": 127, "mean_from_the_stack_with_no_layer": -0.888}, "r2SCAN": {"vacuum_step_hafnia_less_silica_eV": -0.878, "slab_gap_eV": 1.665, "highest_filled_state_shares": {"Si": 0.0, "O": 0.94, "Hf": 0.05, "Po": 0.0, "Ba": 0.01}, "lowest_empty_state_shares": {"Si": 0.04, "O": 0.47, "Hf": 0.0, "Po": 0.48, "Ba": 0.01}, "threshold_shift_V": -0.515, "largest_force_left_eV_per_angstrom": 0.329, "dopants": {"Ba": {"effective_coordination_number": 5.49, "oxygen_bond_angstrom": 2.748, "share_of_its_oxygens_on_Si": 0.38, "share_of_its_oxygens_on_Hf": 0.57}, "Po": {"effective_coordination_number": 3.21, "oxygen_bond_angstrom": 2.038, "share_of_its_oxygens_on_Si": 0.64, "share_of_its_oxygens_on_Hf": 0.14}}, "Si_O_Si_bridges": 42, "oxygens_on_one_Si": 12, "O_O_bonds": 0}, "structure_from_the_learned_potentials": {"cell_angstrom": [10.5, 10.5, 30.0], "elements": "Si O O O O O O O O O Si Si O Si O O O O O Si O O Si Si Si O O Si O O O O O Si Si Si Si O O O Si O Si O O Si O Si O O O O O O O Si Si O O Si O Si Si O O Si O O O O O Si Hf Hf O Hf Hf O O O Hf O Hf O O O O O O O O O O O Hf Hf O O O O O O O O O O O Hf O O O Hf O Hf Hf O Hf O O Hf O Hf Hf O O Hf O O Hf O O Hf Hf O Hf O O O Hf O Hf O O Hf Po O Po Po O Ba O O O O O Ba O O Ba Po O Ba O O", "tags": "01001000000011111010000110011010001111010101011010101011001001100001111011121212221222222221112211222112122112121211121212221112211121211112122111111111111111111111", "positions_angstrom": [[1.001, 0.464, 6.396], [0.815, 9.305, 10.086], [0.733, 9.462, 5.77], [10.414, 1.648, 6.055], [2.958, 8.449, 11.605], [9.079, 9.995, 8.734], [3.467, 5.588, 7.608], [7.79, 6.24, 5.408], [2.524, 7.428, 5.783], [0.857, 7.606, 7.721], [3.625, 1.691, 6.86], [9.263, 5.832, 5.991], [1.352, 10.32, 12.368], [4.313, 9.312, 11.621], [5.819, 2.168, 12.792], [3.478, 0.432, 17.054], [7.331, 6.416, 11.864], [1.061, 4.887, 7.958], [0.234, 9.586, 14.489], [0.24, 6.236, 8.351], [2.949, 3.075, 7.347], [9.174, 3.035, 8.088], [0.988, 7.881, 6.119], [8.304, 5.121, 11.5], [3.188, 4.389, 11.375], [4.939, 6.402, 5.46], [7.831, 2.153, 6.03], [0.866, 0.473, 13.756], [0.311, 6.399, 9.937], [4.55, 7.909, 7.54], [4.847, 1.737, 10.319], [6.599, 3.22, 8.088], [0.977, 0.293, 8.002], [2.572, 4.368, 8.221], [8.473, 0.641, 16.332], [0.018, 0.013, 9.322], [0.599, 6.174, 11.504], [7.525, 8.87, 10.579], [10.41, 6.859, 5.398], [5.536, 8.369, 12.181], [3.802, 6.824, 6.575], [7.721, 2.239, 10.179], [9.294, 2.764, 6.464], [8.162, 4.765, 9.92], [5.089, 1.95, 6.192], [6.532, 7.646, 11.11], [4.464, 5.169, 11.852], [7.906, 3.385, 9.065], [2.014, 1.016, 14.738], [3.947, 0.714, 8.093], [4.123, 0.244, 12.382], [9.305, 6.053, 7.615], [10.165, 1.135, 10.478], [6.349, 5.993, 7.57], [3.28, 2.855, 12.065], [4.549, 1.813, 11.914], [7.565, 9.588, 9.064], [6.233, 4.165, 5.633], [0.634, 7.683, 12.182], [6.339, 5.727, 5.963], [6.504, 0.295, 8.838], [4.97, 0.512, 9.295], [1.434, 8.964, 11.526], [2.498, 0.951, 5.948], [7.126, 8.416, 8.045], [6.422, 2.822, 6.501], [9.533, 4.225, 5.739], [9.734, 5.565, 12.076], [5.735, 7.064, 9.849], [2.906, 4.159, 9.774], [4.608, 9.639, 10.068], [5.906, 7.376, 8.275], [1.689, 2.802, 20.449], [8.745, 2.825, 20.502], [1.603, 1.444, 18.819], [8.752, 7.078, 24.173], [5.236, 8.076, 20.456], [1.749, 8.332, 22.588], [3.476, 9.485, 20.826], [1.752, 0.357, 22.783], [3.501, 9.744, 23.072], [5.251, 8.332, 22.59], [7.037, 5.478, 19.208], [0.004, 5.928, 24.596], [3.501, 3.121, 24.544], [8.752, 5.605, 22.787], [0.002, 8.368, 24.545], [5.25, 3.082, 22.587], [6.997, 3.12, 24.543], [7.001, 8.37, 24.548], [3.503, 0.681, 24.597], [1.632, 9.402, 18.846], [9.939, 0.276, 16.942], [6.973, 1.708, 20.778], [3.502, 4.493, 23.072], [0.002, 9.743, 23.075], [0.011, 4.2, 20.897], [8.688, 6.672, 18.825], [0.002, 3.12, 24.541], [7.0, 0.681, 24.602], [1.752, 3.083, 22.587], [6.978, 6.956, 20.66], [10.475, 1.663, 20.724], [3.502, 5.93, 24.599], [4.577, 9.165, 15.142], [8.751, 8.332, 22.59], [5.253, 0.357, 22.783], [10.412, 0.233, 19.219], [5.276, 1.378, 18.949], [5.25, 5.607, 22.784], [1.909, 6.709, 18.836], [7.001, 9.743, 23.077], [3.436, 1.698, 20.594], [1.753, 7.077, 24.17], [5.216, 2.772, 20.5], [8.692, 1.425, 18.996], [6.995, 0.22, 19.314], [8.75, 0.356, 22.788], [10.262, 1.62, 13.471], [5.252, 1.828, 24.171], [8.1, 10.464, 14.814], [8.751, 1.828, 24.172], [5.251, 7.078, 24.173], [7.0, 5.931, 24.597], [3.508, 4.226, 20.965], [3.448, 0.27, 19.077], [5.284, 9.362, 18.903], [0.002, 0.68, 24.598], [1.753, 1.83, 24.17], [3.512, 6.93, 20.785], [0.031, 6.96, 20.538], [1.758, 8.099, 20.42], [7.0, 4.494, 23.072], [0.018, 9.479, 20.916], [0.002, 4.494, 23.071], [6.966, 9.464, 20.947], [6.984, 4.25, 20.898], [7.154, 0.151, 17.164], [8.765, 8.022, 20.455], [1.754, 5.608, 22.78], [10.472, 5.432, 19.058], [3.498, 8.371, 24.542], [8.751, 3.082, 22.588], [3.492, 5.484, 19.376], [4.132, 0.59, 15.188], [1.829, 4.15, 18.948], [8.917, 8.897, 13.816], [6.574, 3.029, 17.185], [8.736, 9.373, 19.004], [6.27, 8.128, 16.744], [8.676, 7.661, 15.292], [0.188, 5.399, 17.12], [8.366, 2.272, 16.081], [1.804, 5.191, 11.863], [5.211, 2.835, 15.764], [0.562, 7.93, 16.752], [5.181, 4.104, 18.962], [5.208, 6.637, 18.851], [0.592, 2.898, 16.595], [8.643, 1.765, 11.913], [8.047, 3.791, 12.419], [5.789, 4.491, 13.788], [8.741, 4.136, 18.966], [6.831, 5.046, 17.023]]}, "structure_after_r2SCAN": {"cell_angstrom": [10.5, 10.5, 30.0], "elements": "Si O O O O O O O O O Si Si O Si O O O O O Si O O Si Si Si O O Si O O O O O Si Si Si Si O O O Si O Si O O Si O Si O O O O O O O Si Si O O Si O Si Si O O Si O O O O O Si Hf Hf O Hf Hf O O O Hf O Hf O O O O O O O O O O O Hf Hf O O O O O O O O O O O Hf O O O Hf O Hf Hf O Hf O O Hf O Hf Hf O O Hf O O Hf O O Hf Hf O Hf O O O Hf O Hf O O Hf Po O Po Po O Ba O O O O O Ba O O Ba Po O Ba O O", "tags": "01001000000011111010000110011010001111010101011010101011001001100001111011121212221222222221112211222112122112121211121212221112211121211112122111111111111111111111", "positions_angstrom": [[1.001, 0.464, 6.396], [0.804, 9.392, 10.166], [0.733, 9.462, 5.77], [10.414, 1.648, 6.055], [2.859, 8.589, 11.738], [9.079, 9.995, 8.734], [3.467, 5.588, 7.608], [7.79, 6.24, 5.408], [2.524, 7.428, 5.783], [0.857, 7.606, 7.721], [3.625, 1.691, 6.86], [9.263, 5.832, 5.991], [0.987, 10.198, 12.632], [4.25, 9.358, 11.66], [6.004, 2.096, 12.645], [2.134, 0.083, 17.283], [7.356, 6.469, 11.852], [1.061, 4.887, 7.958], [-0.573, 9.668, 14.606], [0.24, 6.236, 8.351], [2.949, 3.075, 7.347], [9.174, 3.035, 8.088], [0.988, 7.881, 6.119], [8.276, 5.128, 11.51], [3.234, 4.427, 11.367], [4.939, 6.402, 5.46], [7.831, 2.153, 6.03], [0.294, 0.422, 13.884], [0.283, 6.378, 9.934], [4.55, 7.909, 7.54], [4.81, 1.723, 10.308], [6.599, 3.22, 8.088], [0.977, 0.293, 8.002], [2.572, 4.368, 8.221], [7.245, 0.833, 16.552], [-0.011, 0.084, 9.364], [0.584, 6.129, 11.496], [7.475, 8.909, 10.597], [10.41, 6.859, 5.398], [5.494, 8.393, 12.194], [3.802, 6.824, 6.575], [7.594, 2.267, 10.154], [9.294, 2.764, 6.464], [8.148, 4.756, 9.934], [5.089, 1.95, 6.192], [6.5, 7.665, 11.111], [4.485, 5.254, 11.849], [7.906, 3.385, 9.065], [1.404, 0.986, 14.894], [3.947, 0.714, 8.093], [4.142, 0.288, 12.433], [9.305, 6.053, 7.615], [10.044, 1.174, 10.486], [6.349, 5.993, 7.57], [3.434, 2.927, 12.138], [4.6, 1.797, 11.91], [7.565, 9.588, 9.064], [6.233, 4.165, 5.633], [0.591, 7.609, 12.174], [6.339, 5.727, 5.963], [6.504, 0.295, 8.838], [4.962, 0.491, 9.293], [1.289, 8.979, 11.639], [2.498, 0.951, 5.948], [7.126, 8.416, 8.045], [6.422, 2.822, 6.501], [9.533, 4.225, 5.739], [9.748, 5.438, 12.063], [5.719, 7.075, 9.849], [2.948, 4.149, 9.774], [4.572, 9.641, 10.101], [5.906, 7.376, 8.275], [0.329, 2.849, 20.639], [7.381, 2.854, 20.69], [0.287, 1.472, 18.999], [7.366, 7.107, 24.362], [3.876, 8.119, 20.655], [0.362, 8.361, 22.778], [2.116, 9.506, 20.997], [0.365, 0.386, 22.972], [2.114, 9.773, 23.261], [3.864, 8.361, 22.78], [5.639, 5.522, 19.483], [-1.382, 5.957, 24.785], [2.114, 3.15, 24.732], [7.365, 5.634, 22.976], [-1.385, 8.397, 24.734], [3.863, 3.11, 22.776], [5.611, 3.149, 24.732], [5.614, 8.399, 24.737], [2.116, 0.71, 24.786], [0.241, 9.422, 19.065], [8.679, 0.394, 17.174], [5.583, 1.74, 20.927], [2.115, 4.522, 23.261], [-1.385, 9.772, 23.264], [-1.363, 4.233, 21.054], [7.272, 6.728, 19.032], [-1.385, 3.148, 24.73], [5.614, 0.71, 24.791], [0.365, 3.112, 22.776], [5.61, 6.993, 20.904], [9.116, 1.698, 20.881], [2.115, 5.959, 24.788], [3.597, 8.964, 15.415], [7.364, 8.361, 22.78], [3.867, 0.386, 22.972], [9.051, 0.271, 19.394], [3.867, 1.426, 19.082], [3.864, 5.636, 22.973], [0.564, 6.746, 19.034], [5.614, 9.772, 23.266], [2.07, 1.725, 20.818], [0.366, 7.106, 24.36], [3.832, 2.801, 20.678], [7.321, 1.476, 19.163], [5.611, 0.27, 19.477], [7.364, 0.385, 22.977], [9.76, 1.619, 13.548], [3.865, 1.857, 24.36], [7.138, 10.747, 14.961], [7.364, 1.857, 24.361], [3.864, 7.107, 24.362], [5.613, 5.96, 24.786], [2.134, 4.248, 21.138], [2.079, 0.279, 19.332], [4.007, 9.384, 19.088], [-1.385, 0.709, 24.786], [0.366, 1.858, 24.359], [2.141, 6.962, 20.988], [-1.354, 6.997, 20.701], [0.376, 8.112, 20.631], [5.613, 4.523, 23.261], [-1.4, 9.508, 21.088], [-1.384, 4.522, 23.26], [5.611, 9.517, 21.128], [5.594, 4.267, 21.101], [5.839, 0.304, 17.222], [7.386, 8.096, 20.649], [0.367, 5.636, 22.969], [9.064, 5.49, 19.225], [2.111, 8.4, 24.731], [7.364, 3.111, 22.777], [2.137, 5.529, 19.572], [3.269, 0.363, 15.704], [0.471, 4.178, 19.112], [7.998, 9.201, 14.064], [5.332, 3.202, 17.336], [7.319, 9.418, 19.143], [5.426, 7.994, 17.066], [7.754, 7.909, 15.464], [-1.138, 5.475, 17.296], [7.176, 2.471, 16.332], [1.826, 5.173, 11.845], [4.26, 3.063, 15.696], [-0.3, 7.959, 16.892], [3.842, 4.139, 19.119], [3.86, 6.672, 19.076], [-0.523, 2.979, 16.801], [8.232, 1.789, 11.964], [7.928, 3.826, 12.444], [5.595, 4.421, 13.89], [7.345, 4.181, 19.16], [5.572, 5.195, 17.216]]}, "run_times": ["melt and quench of 2 cells with the learned potential PET-MAD, 64 runs (164 atoms): 2,503 to 6,316 s each on 4 vCPUs (AMD EPYC, Intel Xeon).", "r²SCAN relaxation, 127 runs (164 atoms): 469 to 2,619 s each on 16 vCPUs (AMD EPYC, Intel Xeon).", "HSE06 single point, 4 runs (164 atoms): 750 to 1,124 s each on 16 vCPUs (AMD EPYC, Intel Xeon)."]}